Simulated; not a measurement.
{"formula": "Ba8Pd3Au", "space_group": "R-3m", "property": "orbital make-up of the electronic states", "method": {"name": "r²SCAN+rVV10, with Löwdin's projections of the states", "program": "our DFT code", "known_error": "In our tests on 61 crystals, our DFT code and VASP agreed within 0.05 eV on a centre and 1 point on a share nine times in ten, but another choice of orbitals often changes a share by 10 to 60% of itself, and typically moves a centre by 0.1 eV, or by 0.3 for an early metal's d and 0.7 for a metal's p."}, "notes": ["Our DFT code projects the states on free atoms' orbitals, made orthogonal by Löwdin's method, and our own script averages over energy, so counts and shares are approximate.", "The values leave out spin–orbit coupling."], "caution": "Some of these results are doubtful; see the notes after them.", "structure": {"cell": {"a": 9.25, "c": 21.79}, "sites": [["Ba", "6c", 0, 0, 0.2454], ["Ba", "18h", 0.1624, 0.8376, 0.0877], ["Pd", "9d", 0.5, 0, 0.5], ["Au", "3b", 0, 0, 0.5]], "relaxed_in": "r²SCAN+rVV10", "starting_structure": "a calculated one from the Alexandria database"}, "values": {"filled_shells": null, "shares_at_the_fermi_level_percent": null}, "ground_state": {"method": "r²SCAN+rVV10", "program": "our DFT code", "energy_above_hull_meV_per_atom": 3, "magnetic_order": "ferromagnetic", "kind_of_order_is_decided_in_this_method": false}, "notes_on_the_results": {"notes": ["A run for this analysis departs from the ground state's: a moment differs by 0.74 μB. So one of the two isn't converged, or they are in different states. For that reason its figures, which follow, don't count as the crystal's values. Filled states per atom, of the shells that this analysis covers, with their centre, and in brackets their mean energies around the 10% and the 90% mark: Ba 5p, 6.0 electrons at −14.38 eV (−14.59 to −14.24); Pd 4d, 9.7 electrons at −3.04 eV (−3.22 to −2.90); Au 5d, 9.8 electrons at −5.01 eV (−5.07 to −4.94). Energies are from the Fermi level, and states are counted down to −12 eV, or −17 for Ba 5p. A shell may have gaps between its marks, and a little weight in a distant band can pull either one far out.", "A run for this analysis departs from the ground state's: a moment differs by 0.74 μB. So one of the two isn't converged, or they are in different states. For that reason its figures, which follow, don't count as the crystal's values. States at the Fermi level, per eV and per atom of each element: Ba 5d 0.659, Pd 4d 0.030 and Au 5d 0.017. So the states there are 71% Ba 5d, 1% Pd 4d and 28% in other orbitals. The d shell of Ba is wide enough to take in part of its neighbours' states, so its share can be too high. All the states, of both spins, per eV and atom: 0.621 at the Fermi level. Below it they average 0.477 over 0.3 eV and 0.486 over 1.5 eV, and above it 1.002 and 1.458. Within 1.5 eV of the Fermi level, and averaged over about 0.1 eV, that density is highest (2.31) at +1.35 eV. It is lowest (0.092) at the lower end of that range.", "The remaining notes are on the crystal's structure and ground state.", "The magnetic order is undecided, since no order with opposed spins was tried. DFT often gives a metal weak moments that the real one lacks, so this one's may not be real."]}, "run_times": {"this_property": ["Our DFT code, r²SCAN+rVV10 single point with density of states, 4 runs (12 atoms, 9×9×9 k-mesh for the density of states, spin-polarised): from 2.2 min (5×5×5 k-mesh) to 3.4 min (7×7×7 k-mesh) on 16 vCPUs (AMD EPYC), summing to 11 min.", "Of these, the runs added for the analysis of the shells (methods run: r²SCAN+rVV10) used 90 vCPU-minutes.", "Of these, the runs added for the analysis of the Fermi level (methods run: r²SCAN+rVV10) used 85 vCPU-minutes.", "A calculation may also rest on runs that weren't added for it."]}}